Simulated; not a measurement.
{"material": "AlN with Li on 2.08% of the cation sites and Si on 4.17% of the cation sites, stress-free", "series": ["AlN with 1 Li on cation sites and 2 X on cation sites, in a cell of 48 formula units, stress-free: the element X changes", "AlN with n Li on cation sites and 2n Si on cation sites, in a cell of 48 formula units, stress-free: the number n changes"], "method": "Plane-wave PAW DFT in our DFT code, with static nuclei, in a neutral periodic cell of 48 formula units, Al45Si2LiN48. Structures were searched with the learned potential PET-MAD, which also proposed the steps, and relaxed on r²SCAN+rVV10's forces at the k-point (¼, ¼, ¼). Values in r²SCAN, PBEsol and LDA are each relaxed again in that functional, on its own lattice, and HSE06's are single points on the r²SCAN+rVV10 structures. Energies, gaps and charges are taken on four k-points that include Γ, after a search for lower electronic states, which also tries spin in the main method, and in the others if the gap is narrow. A gap is between the last filled and the first empty level there, a defect's included. The smooth cutoff is centred at 570 eV, or 510 eV in HSE06. The cell's size and c/a are free, and it keeps its hexagonal shape. The cations are in one fixed quasi-random arrangement. Coordinations are Hoppe's effective ones, with their weighted bond lengths. The dopants' and vacancies' sites aren't searched again in the reversed state, so it can differ in energy. Uniform reversal is a climbing elastic band on which the columns of atoms along c are held in step. The atoms are otherwise free. A barrier is its top over the starting state. That top wasn't tested for a second unstable direction, so a lower way may lie beside it. The polarisation is half the charge that a reversal moves along c, by Berry phases. Those phases, and the images' and the reversed state's energies, are at (¼, ¼, ¼). The steepest slope is the field along c at which the band's own path would run downhill throughout. Nothing is relaxed in a field, so it only estimates the intrinsic coercive field. Real films switch by nuclei and moving walls, at lower fields. The free path holds no atoms, and its barrier depends on the cell's size. It was searched with PET-MAD, on which its way between the saddles rests. The other methods have only the saddle that is highest in the main one.", "known_errors": ["The checks against measurements give mean differences, for r²SCAN+rVV10 unless another method is named. Our marks were set beforehand. A value's is in brackets, and changes between compositions or stresses have to be within 50% of their size, with 80% going the right way.", "The polarisation, against the remanent one of AlScN, AlBN, AlYN, AlGdN, GaScN and ZnMgO films: 7% off on 15 values (mark 10%); the changes are 37% off; 6 of 6 go the right way. This met our marks.", "The steepest slope of a uniform reversal's energy against its polarisation, in stress-free cells, against alloy films' coercive fields: 4.0 times as large on 9 values (mark 50%). This missed our marks. In clamped AlScN it's 6 times. Films switch by nuclei and moving walls.", "That slope's relative changes, against those of coercive fields: the changes are 39% off; 12 of 14 go the right way. This met our marks.", "Barriers have no measured values. Other dopants weren't checked, nor the effects of vacancies.", "VASP's r²SCAN+rVV10 differs by 1% on 6 barriers (of 228 meV per formula unit on average).", "In undoped crystals, on 24 barriers (of 409 meV per formula unit on average), the differences from the RPA are 3% for r²SCAN+rVV10, 4% for r²SCAN, 8% for PBEsol, 4% for LDA and 2% for HSE06.", "The free path is searched twice, the second time harder, and the lower sound one is kept. ", "Our DFT code warns that the Berry phases' mesh is coarse, but 2×2×4 k-points changed 7 polarisations by 0.2% at most.", "Another quasi-random arrangement of the dopants changed 12 uniform barriers by 4% on average, and 19 meV per formula unit at most."], "starting_state": {"r²SCAN+rVV10": {"a_A": 3.1, "c_A": 4.964, "c_over_a": 1.602, "mean_u": 0.3818, "least_and_most_buckling_of_a_column_A": [0.5, 0.65], "volume_per_cation_site_A3": 20.65, "by_element": {"Al": {"coordination": 4.0, "bond_A": 1.886, "bader_charge_e": 2.5}, "Si": {"coordination": 4.0, "bond_A": 1.773, "bader_charge_e": 3.15}, "Li": {"coordination": 4.0, "bond_A": 2.019, "bader_charge_e": 0.87}, "N": {"coordination": 3.9, "bond_A": 1.881, "bader_charge_e": -2.49}}}, "gap_eV": {"r²SCAN+rVV10": 4.0, "HSE06": 4.78}}, "uniform_reversal": {"by the layered hexagonal structure": {"motion": "Each buckled layer flattens, and buckles the other way.", "barrier_meV_per_formula_unit": {"r²SCAN+rVV10": 222.9, "r²SCAN": 231.8, "PBEsol": 190.0, "LDA": 188.7, "HSE06": 220.1}, "polarisation_uC_per_cm2": {"r²SCAN+rVV10": 135.3, "r²SCAN": 135.1, "PBEsol": 134.1, "LDA": 136.3}, "steepest_slope_as_a_field_there_and_back_MV_per_cm": {"r²SCAN+rVV10": [30.8, 31.0], "r²SCAN": [31.7, 32.0], "PBEsol": [26.8, 26.9], "LDA": [27.1, 27.3]}, "reversed_state's_energy_meV_per_formula_unit": {"r²SCAN+rVV10": -0.4, "r²SCAN": -0.5, "PBEsol": -0.4, "LDA": -0.3}, "r²SCAN+rVV10": {"anions'_mean_travel_against_the_cations_A": 1.173, "effective_charge_of_an_anion_over_that_travel_e": -2.97, "images": {"charge_switched_uC_per_cm2": [0.0, 8.5, 21.2, 40.1, 67.1, 101.7, 135.3, 169.4, 203.8, 230.7, 249.6, 262.1, 270.6], "energy_meV_per_formula_unit": [0.0, 18.2, 67.5, 136.2, 199.3, 222.7, 217.3, 223.2, 199.5, 136.1, 66.9, 17.8, -0.4], "largest_force_left_eV_per_A": 0.08}}, "top": {"r²SCAN+rVV10": {"a_A": 3.259, "c_A": 4.234, "c_over_a": 1.299, "mean_u": 0.5279, "least_and_most_buckling_of_a_column_A": [-0.13, -0.1], "volume_per_cation_site_A3": 19.47, "by_element": {"Al": {"coordination": 4.4, "bond_A": 1.925, "bader_charge_e": 2.53}, "Si": {"coordination": 4.1, "bond_A": 1.807, "bader_charge_e": 3.16}, "Li": {"coordination": 4.3, "bond_A": 2.03, "bader_charge_e": 0.87}, "N": {"coordination": 4.3, "bond_A": 1.92, "bader_charge_e": -2.52}}}, "gap_eV": {"r²SCAN+rVV10": 3.84, "HSE06": 4.58}}}}, "lowest_free_path_found": {"search": "PET-MAD relaxed 10 paths, towards 1 reversed state. The one that was kept, by its r²SCAN+rVV10 top, began as the route by the layered hexagonal structure, taken by single columns. It has 23 high summits in PET-MAD, of which r²SCAN+rVV10 refined 1.", "barrier_meV_per_formula_unit": {"r²SCAN+rVV10": 87.8, "r²SCAN": 84.3, "PBEsol": 85.5, "LDA": 88.9, "HSE06": 84.8}, "r²SCAN+rVV10": {"barrier_eV_per_cell": 4.21, "barrier_over_the_lowest_uniform_one": 0.39, "columns_at_the_top": {"under a fifth of the way": 18, "on their way": 1, "over four fifths of the way": 5}}, "top": {"r²SCAN+rVV10": {"a_A": 3.111, "c_A": 5.024, "c_over_a": 1.615, "mean_u": 0.4372, "least_and_most_buckling_of_a_column_A": [-0.67, 0.67], "volume_per_cation_site_A3": 21.05, "by_element": {"Al": {"coordination": 3.9, "bond_A": 1.882, "bader_charge_e": 2.5}, "Si": {"coordination": 4.0, "bond_A": 1.768, "bader_charge_e": 3.16}, "Li": {"coordination": 3.8, "bond_A": 2.012, "bader_charge_e": 0.87}, "N": {"coordination": 3.9, "bond_A": 1.877, "bader_charge_e": -2.5}}}, "gap_eV": {"r²SCAN+rVV10": 3.91, "HSE06": 4.67}}}, "changes": {"from": "AlN, stress-free", "the barrier to uniform reversal by the layered hexagonal structure, in meV per formula unit": {"r²SCAN+rVV10": -3.3, "r²SCAN": -3.0, "PBEsol": -4.5, "LDA": -5.4, "HSE06": -3.5, "methods_agree_on_the_sign": "yes"}, "the barrier on the lowest free path found, in meV per formula unit": {"r²SCAN+rVV10": -7.2, "r²SCAN": -7.1, "PBEsol": -7.0, "LDA": -7.1, "HSE06": -7.2, "methods_agree_on_the_sign": "yes"}, "the polarisation that reverses by the layered hexagonal structure, in μC/cm²": {"r²SCAN+rVV10": 0.3, "r²SCAN": 0.4, "PBEsol": 0.3, "LDA": 0.3, "methods_agree_on_the_sign": "too close to tell"}}, "r²SCAN+rVV10_structure_at_the_top_by_the_layered_hexagonal_structure": {"cell_A": [[9.778, 0.0, 0.0], [0.0, 11.29, 0.0], [0.0, 0.0, 8.468]], "fractional_positions": {"Al": "0.9993 0.9997 0.9616; 0.1655 0.2503 0.9614; 0.0007 0.1659 0.2141; 0.1658 0.4168 0.2133; 0.9999 0.0000 0.4650; 0.1661 0.2490 0.4653; 0.9995 0.1661 0.7126; 0.1677 0.4166 0.7136; 0.0001 0.5009 0.9612; 0.1667 0.7481 0.9612; 0.0006 0.6675 0.2133; 0.1661 0.9151 0.2110; 0.9995 0.5010 0.4657; 0.1688 0.7486 0.4654; 0.9972 0.6688 0.7134; 0.1681 0.9162 0.7168; 0.3337 0.9995 0.9630; 0.5001 0.2508 0.9664; 0.3317 0.1669 0.2094; 0.4995 0.4151 0.2132; 0.5003 0.2488 0.4613; 0.3330 0.1672 0.7180; 0.3339 0.4993 0.9671; 0.5030 0.7484 0.9752; 0.3331 0.6679 0.2115; 0.5001 0.9174 0.2099; 0.3336 0.5003 0.4607; 0.5022 0.7477 0.4512; 0.3379 0.6676 0.7153; 0.4994 0.9151 0.7177; 0.6672 0.0010 0.9614; 0.8341 0.2507 0.9631; 0.6674 0.1668 0.2134; 0.8340 0.4160 0.2115; 0.6661 0.0010 0.4654; 0.8333 0.2520 0.4635; 0.6675 0.1683 0.7134; 0.8297 0.4173 0.7152; 0.6655 0.5020 0.9794; 0.8306 0.7483 0.9764; 0.8341 0.9170 0.2131; 0.6670 0.5044 0.4477; 0.8291 0.7477 0.4497; 0.6652 0.6672 0.7229; 0.8328 0.9133 0.7137", "Si": "0.3341 0.9996 0.4629; 0.5018 0.4174 0.7129", "Li": "0.6663 0.6672 0.2060", "N": "0.0025 0.0005 0.2298; 0.1678 0.2499 0.2291; 0.9998 0.1670 0.4780; 0.1686 0.4158 0.4795; 0.0013 0.9991 0.7248; 0.1673 0.2495 0.7256; 0.0009 0.1663 0.9767; 0.1671 0.4161 0.9752; 0.0009 0.4991 0.2291; 0.1676 0.7505 0.2300; 0.0001 0.6679 0.4777; 0.1773 0.9216 0.4786; 0.0004 0.5001 0.7257; 0.1680 0.7499 0.7247; 0.0025 0.6656 0.9770; 0.1681 0.9167 0.9762; 0.3319 0.0020 0.2347; 0.4973 0.2484 0.2283; 0.3342 0.1574 0.4801; 0.4994 0.4154 0.4843; 0.3339 0.0015 0.7223; 0.4985 0.2587 0.7263; 0.3333 0.1659 0.9748; 0.4976 0.4146 0.9726; 0.3336 0.4989 0.2268; 0.4904 0.7561 0.2235; 0.3347 0.6648 0.4798; 0.4904 0.9219 0.4780; 0.3434 0.4946 0.7280; 0.4980 0.7530 0.7318; 0.3319 0.6645 0.9750; 0.4994 0.9201 0.9770; 0.6659 0.0013 0.2301; 0.8347 0.2486 0.2271; 0.6660 0.1683 0.4789; 0.8320 0.4181 0.4797; 0.6651 0.0013 0.7247; 0.8338 0.2497 0.7276; 0.6656 0.1680 0.9759; 0.8348 0.4167 0.9749; 0.6653 0.4887 0.2225; 0.8419 0.7547 0.2216; 0.6655 0.6663 0.4899; 0.8325 0.9165 0.4780; 0.6561 0.4917 0.7326; 0.8345 0.7504 0.7335; 0.6660 0.6650 0.9621; 0.8328 0.9199 0.9767"}}, "run_times": ["one route's r²SCAN+rVV10 relaxations and elastic bands in our DFT code, with starts and steps from PET-MAD (96 atoms): 570 s on 8 vCPUs (AMD EPYC 9755).", "a search for paths with PET-MAD, and its r²SCAN+rVV10 saddles in our DFT code, 2 runs (96 atoms): 3,031 to 5,472 s each on 16 vCPUs (AMD EPYC 9755, Intel Xeon 6975P-C).", "r²SCAN+rVV10 single points in our DFT code, with a search for lower electronic states and Bader charges (96 atoms): 351 s on 8 vCPUs (AMD EPYC 9755).", "the phases, bands and saddle relaxed again in r²SCAN, in our DFT code, with steps from PET-MAD (96 atoms): 324 s on 8 vCPUs (AMD EPYC 9755).", "r²SCAN single points in our DFT code, with a search for lower electronic states (96 atoms): 112 s on 8 vCPUs (AMD EPYC 9755).", "the phases, bands and saddle relaxed again in PBEsol, in our DFT code, with steps from PET-MAD (96 atoms): 247 s on 8 vCPUs (AMD EPYC 9755).", "PBEsol single points in our DFT code, with a search for lower electronic states (96 atoms): 49 s on 8 vCPUs (AMD EPYC 9755).", "the phases, bands and saddle relaxed again in LDA, in our DFT code, with steps from PET-MAD (96 atoms): 287 s on 8 vCPUs (AMD EPYC 9755).", "LDA single points in our DFT code, with a search for lower electronic states (96 atoms): 49 s on 8 vCPUs (AMD EPYC 9755).", "HSE06 single points in our DFT code, with a search for lower electronic states (96 atoms): 29 s on one H100.", "r²SCAN+rVV10 single points in our DFT code, with a search for lower electronic states and Berry phases (96 atoms): 168 s on 8 vCPUs (AMD EPYC 9755).", "r²SCAN single points in our DFT code, with a search for lower electronic states and Berry phases (96 atoms): 105 s on 8 vCPUs (AMD EPYC 9755).", "PBEsol single points in our DFT code, with a search for lower electronic states and Berry phases (96 atoms): 90 s on 8 vCPUs (AMD EPYC 9755).", "LDA single points in our DFT code, with a search for lower electronic states and Berry phases (96 atoms): 60 s on 8 vCPUs (AMD EPYC 9755)."]}